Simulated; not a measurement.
{"formula": "Hf", "space_group": "P6_3/mmc", "property": "phonon-limited electrical resistivity", "method": {"name": "Harmonic phonons and their coupling to the electrons by linear response in r²SCAN, without spin–orbit coupling, and then the Boltzmann equation, whose result our own script scales to the converged plasma energy", "program": "dft", "known_error": "In our tests it gave 0.8 to 1.4 times the measured resistivities of 15 elements, and over twice that of Cd."}, "notes": ["The mesh of phonons stands for a supercell 13 Å wide. The electrons' smearing of 0.4 eV, with which the phonons were calculated, can hide a weak charge-density wave. For the sums over the Fermi surface, the phonons and their coupling were interpolated onto a much denser mesh.", "The resistivity that is given without an axis is the inverse of the conductivity's mean over directions, the mean free path is a mean too, and the plasma energy a root mean square.", "In our tests on 20 superconductors, λ in r²SCAN was typically 1.5 times the value inferred from experiment.", "The remaining notes are on the crystal's structure and ground state.", "A crystal with this formula and space group has been made, but this one began from another, predicted structure, and needn't have the same arrangement of atoms."], "caution": "Some of these results are doubtful; see the notes after them.", "structure": {"cell": {"a": 3.184, "c": 15.374}, "sites": [["Hf", "2b", 0, 0, 0.25], ["Hf", "4f", "1/3", "2/3", 0.083]], "relaxed_in": "r²SCAN", "starting_structure": "a calculated one from the Alexandria database"}, "values": {"resistivity_300K_microohm_cm": 53, "resistivity_by_axis_300K_microohm_cm": {"a": 46, "c": 76}, "resistivity_rise_300K_percent_per_K": 0.34, "resistivity_77K_microohm_cm": 11, "resistivity_of_8nm_wire_along_best_of_three_axes_300K_microohm_cm": 55, "current_weighted_mean_free_path_300K_nm": 2.0, "drude_lifetime_300K_fs": 4.8, "electronic_thermal_conductivity_by_wiedemann_franz_300K_W_per_m_K": 14, "plasma_energy_eV": 4.4, "plasma_energy_by_axis_eV": {"a": 4.8, "c": 3.6}, "root_mean_square_fermi_speed_1e6_m_per_s": 0.39, "states_of_both_spins_at_fermi_level_per_eV_per_atom": 1.12, "electron_phonon_coupling_lambda": 0.8, "transport_electron_phonon_coupling": 0.88, "phonon_energy_below_which_half_of_the_transport_coupling_lies_meV": 12, "phonon_energy_below_which_half_of_the_resistivity_at_77K_lies_meV": 11}, "measured": ["Measured on Hf (hcp, P63/mmc): electron–phonon coupling constant 0.41 (by McMillan's formula, from Tc and Debye temperature with mu* = 0.17).", "Measured on Hf (hcp, P63/mmc): resistivity 30.6 μΩ cm.", "Measured on Hf (hexagonal, P63/mmc): resistivity 32 μΩ cm (single crystal, in the basal plane, 273 K).", "Measured on Hf (hexagonal, P63/mmc): resistivity 32.7 μΩ cm (single crystal, along c, 273 K).", "Measured on Hf (hcp, P63/mmc): resistivity 35.1 μΩ cm (293 K)."], "ground_state": {"method": "r²SCAN", "program": "dft", "energy_above_hull_meV_per_atom": 65, "magnetic_order": "none"}, "notes_on_the_results": {"notes": ["In μΩ cm, the resistivity is 1207 times the transport coupling, λ_tr, over the square of the plasma energy in eV, times 0.98 for how fully 300 K excites the phonons, and times 0.99 for the rest: the current favours the states that scatter least, and the bands change within kT of the Fermi level. The rise with temperature and the value at 77 K are by Ziman's formula, which at 77 K lay 10 to 80% above the full Boltzmann equation in our tests.", "The mean free path is so short that a real crystal's resistivity would begin to saturate, below the value given. The wire is a square one along a, the best of three directions at right angles, whose walls scatter every electron diffusely. Wires in other directions may differ: in our two tests on cubic metals, they gave up to 7% more in NiAl, and about twice as much in ReO₃.", "The mean free path isn't scaled to the converged plasma energy, and its convergence with the mesh for the Fermi surface wasn't checked. With an eighth of the points on the mesh for the Fermi surface, the resistivity comes out within 1%, and the wire's differs by under 1%. The full mesh's density of states is within 3% of the converged one. The phonons' own mesh wasn't refined. At q = (0, 0, 0.5) and q = (0.5, 0, 0.5) in the reciprocal axes of the cell that is given, where a distortion would double the primitive cell, the phonons are merely interpolated, so an instability there could be missed.", "The remaining notes are on the crystal's structure and ground state.", "Another structure of this formula, a measured one (COD 1539076) in space group P6_3/mmc too but with its atoms arranged differently, lies 65 meV per atom below the crystal."]}, "run_times": {"this_property": ["r²SCAN single point, 2 runs (6 atoms): 5 s (98 k-points) and 21 s (1,024 k-points) on 4 vCPUs.", "r²SCAN relaxation (6 atoms, 432 k-points, 3 steps): 14 s on 4 vCPUs (AMD EPYC).", "r²SCAN DFPT electron–phonon coupling with its ground state, Boltzmann resistivity and Eliashberg equations (6 atoms, 432 k-points, 16-point q-mesh, 8,192-point fine k- and q-mesh): 9.2 min on 60 vCPUs (Intel Xeon).", "Together these used 9.3 vCPU-hours."]}}